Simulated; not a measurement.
{"formula": "Ba2Ga4SnGe3", "space_group": "P-4m2", "property": "Bader charges", "method": {"name": "r²SCAN, with Bader's analysis of the density", "program": "our DFT code", "known_error": "In our tests on over 100 crystals, our DFT code's and VASP's mean charges of an element differed by 0.01 e in the median, and by about 0.3 e at most, in perchlorates, where our DFT code's match a calculation with all the electrons."}, "notes": ["Sites are numbered by element in the order of the structure's list, and are given only where an element's atoms differ by 0.05 e or more.", "A Bader charge is not an oxidation state: in a salt it's usually smaller, and in an alloy it also counts how the atoms share the space.", "Our own script averages the atoms' charges, and gives any maximum of the density on a bond between two like atoms of a non-metal or metalloid to those atoms.", "Electrons between the atoms, as in an electride, count as an atom's unless the density has a maximum there.", "The values leave out spin–orbit coupling.", "The remaining notes are on the crystal's structure and ground state.", "r²SCAN puts grey tin, the reference for Sn, about 0.1 eV per atom too far below white tin, the metal (against the real difference in Mehl et al., arXiv:2010.07168). So a metal's formation energy can be about 0.1 eV too high for each Sn atom, as our fit to measured intermetallics also finds, with a wide scatter. That changes its energy above the hull only where elemental Sn is a competing phase."], "structure": {"cell": {"a": 4.895, "c": 10.057}, "sites": [["Ba", "2g", 0, 0.5, 0.2434], ["Ga", "1a", 0, 0, 0], ["Ga", "1b", 0.5, 0.5, 0], ["Ga", "2g", 0, 0.5, 0.6277], ["Sn", "1c", 0.5, 0.5, 0.5], ["Ge", "1d", 0, 0, 0.5], ["Ge", "2g", 0, 0.5, 0.8838]], "relaxed_in": "r²SCAN", "starting_structure": "a calculated one from the Alexandria database"}, "values": {"mean_charges_e": {"Ba": 1.27, "Ga": -0.06, "Sn": -0.34, "Ge": -0.65}, "charges_of_unlike_sites_e": {"Ge1": -0.59, "Ge2": -0.67}, "mean_basin_volumes_Å3": {"Ba": 26.7, "Ga": 20.7, "Sn": 27.9, "Ge": 25.6}}, "ground_state": {"method": "r²SCAN", "program": "our DFT code", "energy_above_hull_meV_per_atom": 92, "magnetic_order": "none"}, "run_times": {"this_property": ["Our DFT code, r²SCAN single point with Bader charges (10 atoms, 384 k-points): 44 s on 4 vCPUs (AMD EPYC)."]}}